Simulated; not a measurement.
{"formula": "AgBi4F13", "space_group": "I-4", "property": "point defect", "of": {"defect": "interstitial Bi"}, "method": {"name": "r²SCAN supercell at one k-point, searched from several starting structures in PBEsol, relaxed in VASP, given its energies by single points in our DFT code, corrected for its size, and set against HSE06's band edges", "program": "VASP 6.6.1 for the supercells' structures, with our DFT code for their energies, our DFT code for the band edges and the permittivity, and pydefect 0.10.1 for the correction", "known_error": "This sort of defect wasn't checked systematically, but donors' levels deeper than 0.1 eV were 0.4 eV from measured ones on average, and anion vacancies' 0.6 eV; formation energies were 0.5 eV off for Schottky and Frenkel pairs, nearly all in halides, and a like calculation of neutral oxygen vacancies was 0.8 eV off. All those tests but the oxygen vacancies' had VASP's energies for the supercells, and not our DFT code's. The cells weren't relaxed again in our DFT code, which would usually change the energies only slightly. A capture's relaxation and emission peak are more sensitive to that."}, "notes": ["Charges from +3 to −3 were calculated, in a supercell of 72 atoms whose images lie 10.9 Å apart. There, at one mean-value k-point, away from Γ, VASP relaxed 23 defect structures with PBEsol, and then, with r²SCAN, the best at each charge that the defect held. A relaxation stops, often at its first step in the second functional, once it is predicted to gain under 4 meV more in the first or 8 meV in the second, and that gain is counted. One that runs out of steps may have up to 50 meV left. The size correction (after Kumagai and Oba) uses a static permittivity of 20 to 36 by axis.", "The remaining notes are on the crystal's structure and ground state.", "r²SCAN puts Cu's and Ag's filled d levels too high, so such a compound's gap is typically 1 to 2 eV too narrow, and can close.", "With spin–orbit coupling a gap in r²SCAN is usually too narrow, so it needn't be nearer the real one than the gap without."], "caution": "Some of these results are doubtful; see the notes after them.", "structure": {"cell": {"a": 9.093, "c": 6.043}, "sites": [["Ag", "2a", 0, 0, 0], ["Bi", "8g", 0.0618, 0.2976, 0.5095], ["F", "2c", 0, 0.5, 0.25], ["F", "8g", 0.0665, 0.3588, 0.8935], ["F", "8g", 0.0834, 0.8588, 0.6871], ["F", "8g", 0.1204, 0.7704, 0.2765]], "relaxed_in": "r²SCAN", "starting_structure": "a guess, made by putting other elements into another crystal's structure, and relaxing or resizing it with learned potentials"}, "values": {"host_band_gap_eV": 5.66, "stable_charges": [3, 2, 1, -3], "further_charges_may_be_stable": true, "transition_levels": [{"charges": "+3/+2", "above_valence_band_eV": 3.16, "below_conduction_band_eV": 2.5}, {"charges": "+2/+1", "above_valence_band_eV": 3.3, "below_conduction_band_eV": 2.36}, {"charges": "+1/-3", "above_valence_band_eV": 3.92, "below_conduction_band_eV": 1.75}], "formation_energy_with_fermi_level_at_valence_band_top_eV": {"+3": -4.15, "+2": -0.99, "+1": 2.31, "0": 6.48, "-1": 10.2, "-2": 14.32, "-3": 17.97}, "formation_energy_with_fermi_level_in_mid_gap_eV": 4.34, "growth_for_these_energies": {"favours_the_defect": "most", "chemical_potentials_from_elements_at_0_K_eV": {"Bi": -2.95}, "in_equilibrium_with": ["solid BiF₃ from the Materials Project", "solid Ag₂F from the Materials Project"]}, "opposite_growth": {"chemical_potentials_from_elements_at_0_K_eV": {"Bi": -6.05}, "in_equilibrium_with": ["solid BiF₃ from the Materials Project", "solid AgF₂ from the Materials Project"], "adds_to_formation_energy_eV": 3.1}, "unpaired_electrons": {"+3": 0, "+2": 1, "+1": 0, "-3": 0}, "capture_of_a_carrier": {"charge_before": 2, "captures": "hole", "zero_phonon_line_eV": 3.16, "relaxation_energy_eV": 1.36, "mean_phonon_energy_meV": 35, "huang_rhys_factor": 39.0, "classical_barrier_to_nonradiative_capture_eV": 0.6, "emission_peak_if_radiative_eV": 1.8, "emission_width_at_300_K_eV": 0.67}}, "ground_state": {"method": "r²SCAN", "program": "our DFT code", "energy_above_hull_meV_per_atom": 0, "magnetic_order": "none"}, "notes_on_the_results": {"notes": ["Aligned by the mean electrostatic potential, HSE06's valence-band top lies 1.07 eV below r²SCAN's, and its conduction-band bottom 0.41 eV above r²SCAN's, whose gap is 4.19 eV with the supercell's settings. These values leave out spin–orbit coupling, which narrows the ground state's gap by 0.84 eV. Unless it is said below, a deep level stays put while those edges move, so its depth changes by that edge's shift.", "The formation energies and levels are from single points in our DFT code with r²SCAN, at the same k-point, on the structures that VASP relaxed: the perfect cell's and the defect's at charges of +3, +2, +1, 0, −1, −2 and −3. The elements' energies are our DFT code's too, as the chemical potentials are. The structures, the spins, the orbitals that decide which states count and the relaxation that follows a capture are VASP's. So are r²SCAN's own gap and band edges above, and the energy by which the perfect crystal traps a carrier, which therefore compares only roughly with the energies here.", "The level (+1/−3) takes more than one electron at once (negative U), and there the charge 0 lies 0.26 eV higher, −1 lies 0.07 eV higher and −2 lies 0.27 eV higher.", "At a charge of +3, it has 7 F at 2.26 to 2.49 Å, and one Ag atom has moved 1.5 Å away from it. At a charge of +2, with one unpaired electron and 53% of the atoms' spin on one Bi, it has 6 F at 2.26 to 2.57 Å and 1 Ag at 2.71 Å, and one Ag atom has moved 1.6 Å away from it. At a charge of +1, it has 5 F at 2.26 to 2.66 Å and 1 Ag at 2.65 Å, and one Ag atom has moved 1.3 Å away from it. At a charge of −3, it has 1 Ag at 2.59 Å, 6 F at 2.80 to 3.14 Å and 3 Bi at 2.93 to 2.97 Å, and one F atom has moved 2.2 Å away from it.", "At a charge of −1 it or the atoms near it can rearrange, but the best such structure that was found misses being stable by 0.07 eV where it comes nearest: it has 3 F at 2.32 to 2.75 Å and 1 Ag at 2.62 Å, and one Ag atom has moved 1.1 Å away from it.", "From its element at 0 K, whatever else that would form, it costs 2.95 eV less.", "At a charge of +2 the defect can capture a hole from the valence-band top, which frees 3.16 eV. The atoms then move, by 7.4 amu^½ Å in mass-weighted distance, and give 1.36 eV to phonons, so the emission peaks at 1.80 eV. Of that relaxation, 0.51 eV is the correction for the cell's size, mostly for the ions' polarisation beyond it. The motion and its forces are only those within the cell. By the forces that set off that motion, the phonons' mean energy is 35 meV, and so the Huang–Rhys factor is 39. That makes the band 0.51 eV wide at half its height in the cold, and 0.67 eV at 300 K. The two states' parabolas cross 0.60 eV up, which is the classical barrier to capture without light. Any error in HSE06's gap passes into these energies. Stiff modes rule the phonons' mean energy, so the Huang–Rhys factor is a lower bound. The hole is taken from its band's edge, though by this method it first traps itself in this crystal, by 1.34 eV, which would lower the zero-phonon line by as much. In our tests in GaN, this method's emission peaks were 0.15 to 0.9 eV too low.", "At a charge of −1 at least one starting structure didn't settle, or rearranged the whole cell, and is left out. The search stops at a charge of +3, though the defect has more electrons to lose. So a level may be missing, and the formation energy too high where the Fermi level is low.", "F₂ is taken as no richer than at 1000 K and 1 bar, and all else is at 0 K. With the Fermi level less than 1.38 eV above the valence-band top its energy is below zero, so it would form until it had pushed the Fermi level back.", "The charge +2 is stable by only 0.07 eV, which is within this method's error, so it may not be stable at all. Each charge's spin was chosen at a k-point that splits degenerate levels, and in PBEsol unless another came close there, so a higher one may be the true one. Only its likeliest places were calculated, so a lower one may have been missed. At a charge of −3 it has pushed one F so far that it may have taken that atom's site, and left that atom as the interstitial. The two may then cost less apart. Only the nearest neighbours are listed, so longer bonds may be left out. In such a compound of Bi, HSE06's gap may be too wide as well as too narrow, and the levels' depths err with it. The edges' error also passes into the formation energies of charged states, and of those with a shallow or localised carrier."]}, "run_times": {"this_property": ["Our DFT code, r²SCAN single point, 9 runs: from 11 s (18 atoms, 45 k-points) to 93 s (72 atoms, 1 k-point) on 4 vCPUs, summing to 6.3 min.", "Our DFT code, HSE06 single point with band energies (18 atoms, 3×3×3 k-mesh, bands at 3 k-points): 54 s on 16 vCPUs (AMD EPYC).", "Our DFT code, r²SCAN single point with band energies (18 atoms, 5×5×5 k-mesh, bands at 4 k-points): 29 s on 4 vCPUs (Intel Xeon).", "Our DFT code, r²SCAN DFPT Γ-point phonons, permittivity and Born charges with their ground state (18 atoms, 45 k-points, further k-points of its own for the field's response): 49 s on 16 vCPUs (AMD EPYC).", "pydefect, finite-size charge corrections, 31 runs: 2 to 3 s each on 4 vCPUs, summing to 74 s.", "Its runs, timed or not, include those on the perfect crystal, and any on an element, but not those behind its hull of competing phases."]}}